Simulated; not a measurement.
{"formula": "Cu3TaTe3Se", "space_group": "R3m", "property": "band gap under pressure", "method": {"name": "r²SCAN+rVV10, from cells of slightly less and more volume with the shape and atoms relaxed, at 0 K", "program": "dft", "known_error": "In our tests of r²SCAN on nine mostly stiff crystals without moments, the gap's dE/d ln V was on average 1.0 eV from the measured one and its dE/dP 7 meV per GPa, though a soft crystal's error per GPa can be many times that."}, "notes": ["The slopes leave out spin–orbit coupling, which can change them.", "The remaining notes are on the crystal's structure and ground state.", "r²SCAN+rVV10 puts Cu's and Ag's filled d levels too high, so such a compound's gap is typically 0.6 to 1.1 eV too narrow, and can close."], "structure": {"cell": {"a": 8.21, "c": 10.213}, "sites": [["Cu", "9b", 0.1645, 0.8355, 0], ["Ta", "3a", 0, 0, 0.1674], ["Te", "9b", 0.1757, 0.8243, 0.2537], ["Se", "3a", 0, 0, 0.9283]], "relaxed_in": "r²SCAN+rVV10", "starting_structure": "a guess, made by putting other elements into another crystal's structure, and relaxing or resizing it with learned potentials"}, "values": {"gap_slope_with_pressure_meV_per_GPa": -38.2, "gap_slope_with_log_volume_eV": 1.49, "least_direct_gap_slope_with_log_volume_eV": 1.74, "hydrostatic_bulk_modulus_GPa": 38.8}, "ground_state": {"method": "r²SCAN+rVV10", "program": "dft", "energy_above_hull_meV_per_atom": 2, "band_gap_eV": 1.22, "band_gap_with_spin_orbit_eV": 1.16, "magnetic_order": "none"}, "notes_on_the_results": {"notes": ["With 2% less and more volume (steps of 0.02 in ln V), and the shape and atoms relaxed, the pressure changes by +0.81 and −0.74 GPa, which is a bulk modulus of 38.8 GPa. Each 1% of volume changes a by 0.29% and c by 0.41%.", "The r²SCAN+rVV10 gap changes by −31 meV when squeezed and by +28 meV when stretched, so dE/d ln V is 1.49 eV and dE/dP is −38.2 meV per GPa.", "The least direct gap changes by −37 meV when squeezed and by +33 meV when stretched, so its dE/d ln V is 1.74 eV and its dE/dP is −44.8 meV per GPa."]}, "run_times": {"this_property": ["r²SCAN+rVV10 relaxation in a fixed cell, 7 runs (8 atoms, 200 k-points): from 15 s (3 steps) to 28 s (5 steps) on 16 vCPUs (AMD EPYC), summing to 2.2 min.", "r²SCAN+rVV10 single point with band energies, 3 runs (8 atoms, 54 k-points, bands at 28 k-points): 18 to 19 s each on 4 vCPUs (AMD EPYC), summing to 55 s.", "Together these used 40 vCPU-minutes."]}}